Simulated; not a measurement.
{"material": "amorphous SiO₂/largely crystalline HfO₂ with an oxide layer of 50% Ga and 50% Sc, at 3.6×10¹⁴ cations/cm²", "family": "thinner and thicker dipole layers between amorphous silica and largely crystalline hafnia", "design": {"dopant": "Sc", "codopant": "Ga", "share": 50, "cations": 4}, "added_cations_1e14_per_cm2": {"Ga": 1.81, "Sc": 1.81}, "method": "Learned potentials made this structure. NEP89 quenched the two films, and PET-MAD relaxed them, and then, with every mass set to 25 u, melted the middle of the stack at 5000 K, held it at 3200 K for 4.5 ps, cooled it to 1400 K in 9 ps and then to 100 K, and relaxed it. r²SCAN at 500 eV (PAW, Γ point, dipole correction) then relaxed it for up to 12 steps, towards 0.12 eV/Å. Atoms tagged 0 stayed where the potentials put them, and those tagged 2 moved as one body. The undoped stacks' and crystalline oxides' values were calculated beforehand in the DFT code, with the same PAW files. A threshold shift is the vacuum step of a blank, which is the same stack with a layer of HfO₂, less this stack's. The blank's layer has as many cations as this one. What HSE06 adds to the blank is taken from a blank with eight. No cell was tested for whether bonds still join the silica to the hafnia.", "check_against_measurements": "At this dose the method failed its check. With La, Al and Y, mean shifts from the blank were 0.165 V off, where predicting no shift gives 0.166, though the three came out in the measured order. From the stack with no layer, which wasn't the check's zero, they were 0.05 V off. The measured values were interpolated or scaled from other doses, and the other elements and quantities are unchecked at this one. No measured shift was compared for Ga. Measured with Sc alone, in other stacks: −0.05 V for a whole film of its oxide, with fixed charge taken out (Adachi et al., ECS Transactions 11(4), 157, 2007).", "limits": "There is no silicon channel, gate metal or fixed charge, and the layer was put at the interface by hand. The potentials have no explicit long-range electrostatics. PET-MAD's energies favour large dipoles more than r²SCAN's do, so it probably exaggerates differences between layers. The slab's free faces can set its gap. The melt's height is fixed by an assumed volume for each oxide, which the added thickness mostly repeats.", "note": "This is one small glass. Its step scatters from glass to glass by 0.6 to 1.2 V, depending on the layer, so only the mean of many is a prediction. A state's shares are as the DFT code divides it among the atoms, and another division would give other shares.", "zero_of_the_shifts": "The blank only adds HfO₂ to HfO₂, which should shift nothing, yet its vacuum step lies 0.21 ± 0.05 V from that of the stack with no layer, for an unknown cause. So the zero of these shifts is unsure by about that much, and those from the blank were mostly more negative than the measured ones. This layer's mean shift is negative from the blank and positive from the stack with no layer, so the calculation doesn't show which way it moves a threshold.", "threshold_shift_of_all_cells_V": {"mean": -0.055, "standard_error": 0.077, "cells": 127, "mean_from_the_stack_with_no_layer": 0.153}, "r2SCAN": {"vacuum_step_hafnia_less_silica_eV": -2.561, "slab_gap_eV": 3.772, "highest_filled_state_shares": {"O": 0.94, "Si": 0.01, "Hf": 0.04, "Sc": 0.01, "Ga": 0.0}, "lowest_empty_state_shares": {"O": 0.41, "Si": 0.0, "Hf": 0.55, "Sc": 0.0, "Ga": 0.03}, "threshold_shift_V": 1.898, "largest_force_left_eV_per_angstrom": 0.085, "dopants": {"Ga": {"effective_coordination_number": 3.83, "oxygen_bond_angstrom": 1.871, "share_of_its_oxygens_on_Si": 0.12, "share_of_its_oxygens_on_Hf": 0.88}, "Sc": {"effective_coordination_number": 4.42, "oxygen_bond_angstrom": 2.049, "share_of_its_oxygens_on_Si": 0.75, "share_of_its_oxygens_on_Hf": 0.5}}, "Si_O_Si_bridges": 44, "oxygens_on_one_Si": 8, "O_O_bonds": 0}, "structure_from_the_learned_potentials": {"cell_angstrom": [10.5, 10.5, 28.0], "elements": "O Si Si O Si Si O O O O O O O O Si Si O Si O O Si O Si O O O O O O O O O Si Si Si Si O Si O O O O O O O O O Si Si Si O O Si O Si Si Si O O Si O Si O O O O O O O O Si O O O O Hf O Hf Hf O O Hf O O Hf O O O O O O O O O Hf O O O O Hf Hf O Hf Hf Hf O O Hf O Hf O O Hf Hf Hf O Hf O Hf Hf O Hf O O O O O O O O O O O O Hf O O Hf O O Hf Hf O O Sc Sc O O O Ga O Ga O O", "tags": "0011110101001001111010101000011110000011100111111000010001011110000010012121122121112112222211121212122112222122222112121111111221211112222112121111111111", "positions_angstrom": [[3.792, 8.636, 7.856], [7.759, 6.128, 6.123], [9.746, 1.213, 9.688], [5.71, 9.32, 12.436], [0.015, 8.759, 9.154], [2.303, 9.34, 11.2], [2.529, 9.743, 5.927], [3.962, 4.989, 10.015], [0.84, 8.974, 7.73], [9.651, 7.369, 9.197], [9.82, 1.981, 8.258], [0.315, 0.647, 6.238], [1.139, 8.643, 10.314], [5.934, 2.507, 5.832], [5.158, 8.145, 8.597], [6.081, 0.362, 12.113], [7.569, 4.117, 11.91], [3.177, 1.167, 9.284], [4.137, 3.72, 12.302], [5.305, 6.587, 8.215], [4.787, 2.699, 13.425], [7.894, 6.068, 7.734], [1.083, 3.756, 12.854], [7.062, 10.428, 5.786], [6.443, 3.102, 9.764], [6.581, 5.103, 5.674], [7.075, 1.338, 7.984], [5.059, 8.904, 5.549], [7.426, 7.683, 5.714], [5.234, 8.296, 10.156], [3.298, 8.254, 11.848], [6.212, 0.576, 10.484], [7.847, 3.579, 10.425], [0.003, 4.905, 6.262], [1.467, 10.311, 7.011], [2.9, 5.617, 6.056], [6.392, 8.9, 7.854], [5.436, 4.038, 6.14], [1.711, 4.379, 11.447], [5.376, 6.681, 12.3], [8.683, 2.158, 10.528], [0.161, 3.307, 6.108], [8.515, 2.015, 5.936], [7.191, 6.316, 14.682], [1.603, 10.105, 12.441], [0.514, 1.245, 10.699], [2.983, 2.549, 10.092], [0.794, 0.992, 12.299], [6.08, 1.589, 9.234], [7.073, 1.446, 6.366], [10.377, 5.223, 7.86], [4.625, 1.343, 8.564], [3.629, 8.592, 6.22], [8.694, 4.787, 9.783], [6.535, 8.962, 6.215], [9.963, 1.967, 6.638], [4.356, 5.309, 8.479], [1.666, 2.208, 12.864], [9.2, 5.596, 5.54], [3.191, 3.903, 10.969], [3.141, 10.408, 10.301], [4.918, 8.091, 11.735], [9.558, 10.096, 9.393], [1.372, 5.433, 5.588], [4.016, 4.548, 5.469], [2.956, 5.472, 7.681], [5.168, 4.098, 7.755], [2.117, 0.875, 8.085], [9.918, 0.822, 13.138], [3.246, 7.139, 5.648], [9.157, 5.873, 8.713], [2.868, 1.362, 17.386], [4.274, 7.451, 22.531], [0.926, 6.323, 18.263], [0.776, 10.266, 22.486], [9.262, 0.219, 14.911], [4.331, 9.371, 18.801], [0.776, 3.646, 20.996], [4.276, 8.897, 21.009], [8.172, 9.076, 14.827], [6.028, 5.061, 20.515], [2.599, 5.184, 18.381], [5.984, 3.88, 16.804], [3.395, 6.178, 16.503], [4.275, 3.645, 20.999], [0.907, 6.876, 15.37], [9.867, 9.499, 16.658], [6.028, 10.311, 20.525], [0.775, 5.011, 22.472], [7.773, 10.265, 22.486], [7.778, 5.012, 22.472], [2.526, 5.06, 20.516], [7.752, 4.249, 18.754], [9.599, 3.689, 16.944], [2.363, 10.242, 18.426], [7.773, 2.207, 22.527], [6.212, 3.4, 13.827], [7.773, 7.452, 22.53], [2.354, 3.908, 16.736], [6.024, 6.307, 22.102], [7.544, 7.648, 16.005], [4.273, 2.205, 22.53], [0.776, 8.899, 21.012], [0.889, 2.458, 17.148], [7.672, 2.708, 16.979], [2.526, 2.531, 20.714], [9.526, 7.784, 20.72], [7.775, 8.898, 21.01], [9.524, 10.311, 20.53], [5.856, 5.115, 18.424], [6.024, 7.784, 20.719], [2.525, 10.312, 20.527], [9.524, 6.306, 22.102], [9.524, 1.064, 22.111], [2.525, 6.307, 22.102], [0.699, 9.022, 18.906], [9.663, 5.139, 18.333], [0.775, 2.208, 22.526], [9.487, 10.336, 18.472], [6.025, 1.06, 22.108], [5.843, 1.358, 17.46], [0.526, 7.854, 16.963], [4.064, 2.519, 14.873], [2.487, 8.756, 17.038], [0.826, 3.885, 18.886], [4.217, 3.803, 18.75], [8.13, 1.845, 15.252], [9.524, 2.532, 20.716], [4.279, 10.263, 22.483], [4.85, 1.27, 12.677], [4.276, 5.011, 22.472], [9.099, 6.795, 17.212], [6.187, 6.659, 17.318], [0.692, 1.043, 18.572], [4.383, 7.797, 17.338], [9.526, 5.06, 20.514], [6.023, 2.532, 20.715], [7.774, 3.646, 20.997], [2.526, 7.786, 20.719], [4.18, 6.453, 18.87], [4.318, 2.609, 16.79], [2.525, 1.062, 22.109], [7.71, 9.31, 18.829], [0.775, 7.452, 22.53], [6.464, 5.34, 13.165], [8.267, 2.601, 13.185], [7.411, 0.859, 12.826], [8.414, 1.425, 18.199], [1.913, 4.489, 14.005], [6.112, 10.159, 18.227], [9.994, 3.672, 13.013], [2.124, 5.551, 15.338], [0.28, 1.285, 15.778], [5.9, 8.994, 16.669]]}, "structure_after_r2SCAN": {"cell_angstrom": [10.5, 10.5, 28.0], "elements": "O Si Si O Si Si O O O O O O O O Si Si O Si O O Si O Si O O O O O O O O O Si Si Si Si O Si O O O O O O O O O Si Si Si O O Si O Si Si Si O O Si O Si O O O O O O O O Si O O O O Hf O Hf Hf O O Hf O O Hf O O O O O O O O O Hf O O O O Hf Hf O Hf Hf Hf O O Hf O Hf O O Hf Hf Hf O Hf O Hf Hf O Hf O O O O O O O O O O O O Hf O O Hf O O Hf Hf O O Sc Sc O O O Ga O Ga O O", "tags": "0011110101001001111010101000011110000011100111111000010001011110000010012121122121112112222211121212122112222122222112121111111221211112222112121111111111", "positions_angstrom": [[3.792, 8.636, 7.856], [7.759, 6.128, 6.123], [9.747, 1.22, 9.688], [5.667, 9.34, 12.442], [0.005, 8.766, 9.145], [2.28, 9.361, 11.196], [2.529, 9.743, 5.927], [3.966, 4.999, 10.015], [0.84, 8.974, 7.73], [9.645, 7.373, 9.198], [9.82, 1.981, 8.258], [0.315, 0.647, 6.238], [1.109, 8.667, 10.326], [5.934, 2.507, 5.832], [5.158, 8.145, 8.597], [6.089, 0.365, 12.129], [7.519, 4.101, 11.907], [3.178, 1.162, 9.276], [4.113, 3.743, 12.279], [5.305, 6.587, 8.215], [4.722, 2.72, 13.419], [7.894, 6.068, 7.734], [1.067, 3.797, 12.792], [7.062, 10.428, 5.786], [6.439, 3.108, 9.752], [6.581, 5.103, 5.674], [7.075, 1.338, 7.984], [5.059, 8.904, 5.549], [7.426, 7.683, 5.714], [5.241, 8.331, 10.15], [3.275, 8.267, 11.828], [6.248, 0.608, 10.511], [7.834, 3.588, 10.412], [0.003, 4.905, 6.262], [1.467, 10.311, 7.011], [2.9, 5.617, 6.056], [6.392, 8.9, 7.854], [5.436, 4.038, 6.14], [1.669, 4.352, 11.355], [5.35, 6.706, 12.258], [8.685, 2.176, 10.545], [0.161, 3.307, 6.108], [8.515, 2.015, 5.936], [6.947, 6.267, 14.727], [1.605, 10.137, 12.448], [0.51, 1.259, 10.706], [2.995, 2.54, 10.088], [0.769, 1.008, 12.312], [6.081, 1.589, 9.23], [7.073, 1.446, 6.366], [10.377, 5.223, 7.86], [4.625, 1.343, 8.564], [3.629, 8.592, 6.22], [8.687, 4.802, 9.802], [6.535, 8.962, 6.215], [9.963, 1.967, 6.638], [4.356, 5.309, 8.479], [1.623, 2.244, 12.877], [9.2, 5.596, 5.54], [3.175, 3.908, 10.932], [3.14, 10.411, 10.301], [4.891, 8.12, 11.711], [9.551, 10.107, 9.393], [1.372, 5.433, 5.588], [4.016, 4.548, 5.469], [2.956, 5.472, 7.681], [5.168, 4.098, 7.755], [2.117, 0.875, 8.085], [9.879, 0.831, 13.119], [3.246, 7.139, 5.648], [9.157, 5.873, 8.713], [2.453, 1.396, 17.318], [3.839, 7.504, 22.472], [0.515, 6.368, 18.242], [0.342, 10.318, 22.427], [8.897, 0.198, 14.751], [3.908, 9.411, 18.742], [0.341, 3.698, 20.937], [3.842, 8.95, 20.95], [7.799, 9.064, 14.778], [5.593, 5.113, 20.455], [2.181, 5.227, 18.326], [5.582, 3.905, 16.759], [2.986, 6.193, 16.501], [3.84, 3.698, 20.939], [0.464, 6.776, 15.382], [9.48, 9.527, 16.586], [5.593, 10.363, 20.465], [0.34, 5.064, 22.412], [7.339, 10.318, 22.426], [7.343, 5.065, 22.412], [2.091, 5.112, 20.456], [7.342, 4.294, 18.697], [9.197, 3.768, 16.859], [1.938, 10.28, 18.358], [7.338, 2.26, 22.468], [6.127, 3.42, 13.864], [7.338, 7.505, 22.47], [1.907, 3.942, 16.635], [5.59, 6.36, 22.042], [7.168, 7.673, 15.996], [3.839, 2.258, 22.47], [0.341, 8.952, 20.952], [0.461, 2.473, 17.092], [7.318, 2.767, 16.85], [2.092, 2.583, 20.655], [9.091, 7.837, 20.66], [7.341, 8.951, 20.951], [9.09, 10.364, 20.47], [5.441, 5.138, 18.36], [5.59, 7.837, 20.659], [2.09, 10.364, 20.468], [9.09, 6.359, 22.042], [9.089, 1.116, 22.051], [2.09, 6.36, 22.042], [0.269, 9.06, 18.85], [9.251, 5.184, 18.285], [0.341, 2.26, 22.466], [9.073, 10.375, 18.388], [5.59, 1.113, 22.049], [5.444, 1.375, 17.385], [0.133, 7.869, 16.91], [3.895, 2.532, 14.809], [2.065, 8.781, 16.987], [0.406, 3.924, 18.826], [3.783, 3.834, 18.681], [7.88, 1.884, 15.189], [9.09, 2.585, 20.656], [3.845, 10.316, 22.424], [4.876, 1.3, 12.677], [3.842, 5.064, 22.412], [8.693, 6.859, 17.223], [5.778, 6.696, 17.285], [0.279, 1.074, 18.53], [3.964, 7.819, 17.294], [9.092, 5.112, 20.454], [5.589, 2.584, 20.656], [7.34, 3.699, 20.937], [2.091, 7.838, 20.66], [3.76, 6.499, 18.841], [3.946, 2.612, 16.738], [2.091, 1.115, 22.05], [7.283, 9.363, 18.755], [0.341, 7.504, 22.471], [6.343, 5.328, 13.133], [8.272, 2.65, 13.149], [7.43, 0.798, 12.898], [8.052, 1.488, 18.075], [1.918, 4.658, 13.838], [5.688, 10.18, 18.134], [9.979, 3.714, 13.021], [1.73, 5.498, 15.331], [-0.112, 1.294, 15.737], [5.476, 9.021, 16.6]]}, "run_times": ["melt and quench of 2 cells with the learned potential PET-MAD, 64 runs (154 atoms): 1,962 to 5,348 s each on 4 vCPUs (AMD EPYC, Intel Xeon).", "r²SCAN relaxation, 128 runs (154 atoms): 89 to 797 s each on 16 vCPUs (AMD EPYC, Intel Xeon).", "HSE06 single point, 4 runs (154 atoms): 390 to 873 s each on 16 vCPUs (AMD EPYC, Intel Xeon)."]}